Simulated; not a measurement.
{"formula": "Ag2PbOsCl8", "space_group": "P2/m", "property": "one free layer's structure and bands, and the energy to peel it off the crystal", "method": {"name": "r²SCAN+rVV10", "program": "dft", "known_error": "Layers with moments or a Hubbard U are all but untested against measurement, and in our tests of r²SCAN+rVV10 on others its exfoliation energies lay within the wide scatter of measurements for three crystals and 35% under the one measurement for a fourth, and of gapless layers only graphene has been compared, whose work function it put 0.3 eV too low."}, "notes": ["The layer's values leave out spin–orbit coupling.", "The free layer keeps the order of spins that it has within the crystal, though the crystal as a whole is antiferromagnetic, and no other was tried.", "Without a Hubbard U, r²SCAN can turn an insulating oxide or halide with moments into a metal, so the real layer may have a gap.", "The shortest contact between the crystal's layers is Cl–Cl.", "The layer was relaxed with about 14 Å of vacuum between its images, keeping its symmetry, and wasn't tested for distortions or unstable vibrations. Its cell is converged to about 0.3% by its stress, with any steps made between relaxations in fixed cells.", "The space group and the ground state are the bulk crystal's, as are the sizes of the errors in the later notes, though their warnings about the method hold for the layer too.", "The remaining notes are on the crystal's structure and ground state.", "Without a U, r²SCAN+rVV10 can turn an insulating oxide or halide with moments into a metal.", "The magnetic orders were compared without spin–orbit coupling, which is strong on Os, and can change which is lowest.", "r²SCAN+rVV10 can give a metal moments that are too large, or that the real one lacks, and can choose the wrong order."], "structure": {"free_layer": {"layer_group_in_its_standard_setting": "p2/m11", "cell": {"a": 6.646, "b": 7.997, "gamma": 90.0}, "columns": ["element", "x", "y", "height_Å", "moment_within_its_sphere_μB"], "atoms": [["Ag", 0.0, 0.2369, 0.0, 0.06], ["Ag", 0.0, 0.7631, 0.0, 0.06], ["Pb", 0.5, 0.0, 0.0, 0.01], ["Os", 0.5, 0.5, 0.0, 1.03], ["Cl", 0.8573, 0.0, -1.542, 0.03], ["Cl", 0.3694, 0.2952, -1.449, 0.04], ["Cl", 0.3694, 0.7048, -1.449, 0.04], ["Cl", 0.8021, 0.5, -1.164, 0.09], ["Cl", 0.1979, 0.5, 1.164, 0.09], ["Cl", 0.6306, 0.2952, 1.449, 0.04], ["Cl", 0.6306, 0.7048, 1.449, 0.04], ["Cl", 0.1427, 0.0, 1.542, 0.03]], "relaxed_in": "r²SCAN+rVV10"}, "bulk_crystal": {"cell": {"a": 5.824, "b": 8.133, "c": 6.61, "beta": 111.2}, "sites": [["Ag", "2i", 0, 0.2388, 0], ["Pb", "1c", 0, 0, 0.5], ["Os", "1f", 0, 0.5, 0.5], ["Cl", "2m", 0.2832, 0, 0.2242], ["Cl", "2n", 0.2116, 0.5, 0.2636], ["Cl", "4o", 0.2615, 0.2959, 0.7134]], "relaxed_in": "r²SCAN+rVV10", "starting_structure": "a calculated one from the Alexandria database"}}, "values": {"exfoliation_energy_meV_per_Å2": 15.5, "exfoliation_energy_meV_per_atom": 69, "layer_band_gap_eV": 0.0, "layer_states_at_fermi_level_per_eV_per_atom": 0.26, "layer_gap_of_one_spin_eV": 2.24, "layer_work_function_eV": 6.22, "layer_magnetic_order": "ferromagnetic", "layer_net_moment_μB_per_formula_unit": 2.0, "layer_thickness_between_outermost_nuclei_Å": 3.08, "layer_strain_when_freed_percent": {"least": -1.7, "greatest": 0.6}, "layer_spacing_in_the_crystal_Å": 5.43, "shortest_contact_between_layers_Å": 3.44}, "ground_state": {"method": "r²SCAN+rVV10", "program": "dft", "energy_above_hull_meV_per_atom": 46, "magnetic_order": "antiferromagnetic"}, "notes_on_the_results": {"notes": ["The layer is a half-metal, whose Fermi level lies in the gap of one spin.", "The remaining notes are on the crystal's structure and ground state.", "The crystal's relaxation began in space group P-1 with 12 atoms in the primitive cell, and ended within 0.03 Å of the higher symmetry of space group P2/m.", "Spin–orbit coupling takes the ground state's density of states at the Fermi level from 0.24 to 0.33 per eV per atom."]}, "run_times": {"this_property": ["r²SCAN+rVV10 single point, 12 runs (spin-polarised): from 14 s (12 atoms, 63 k-points, cell with vacuum) to 13 min (24 atoms, 378 k-points) on 16 vCPUs, summing to 76 min.", "r²SCAN+rVV10 relaxation in a fixed cell, 4 runs (12 atoms, 63 k-points, spin-polarised, cell with vacuum): from 38 s (4 steps) to 62 s (6 steps) on 16 vCPUs, summing to 3.3 min.", "r²SCAN+rVV10 single point with band energies, 2 runs (12 atoms, 63 k-points, spin-polarised, cell with vacuum): 79 s (bands at 66 k-points) and 1.7 min (bands at 111 k-points) on 16 vCPUs (Intel Xeon).", "Together these used 22 vCPU-hours."]}}